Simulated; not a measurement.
{"film": "fluorosilicate glass (SiOF) with 7% F", "gas": "Kr", "method": "Plane-wave PAW DFT in VASP 6.6.1, at Γ, in fixed periodic cells with one neutral molecule or atom of the gas. The learned potential PET-MAD-S 1.6, with D3, proposed the sites and paths, and chose the optimiser's steps. Any structure here was then relaxed on r²SCAN+rVV10's own forces, with a cutoff of 400 eV and VASP's standard PAW datasets for most non-metals. Those settings also gave the vibrations, and leave multiple bonds such as N₂'s about 1% too long. Energies are single points at those structures, with more accurate datasets and a cutoff of 600 eV, in r²SCAN+rVV10, rev-vdW-DF2, PBE0-D3(BJ) and r²SCAN. The last lacks long-range dispersion, and any of them may prefer another site or path than the first's. Spin is assumed to be absent. Energies have no zero-point or thermal term, unless they say so.", "cells": "The film is modelled by 5 periodic cells, with no surface, which were chosen from 12 for a low energy and a wide gap. Each was built from chosen groups, with no dangling bond, by Wooten, Winer and Weaire's bond switching on our own rough springs, at a chosen 2.1 g/cm³, so its chemistry is assumed, and a deposited film has more defects. The learned potential PET-MAD-S 1.6 then relaxed each, with or without a brief anneal, and kept whichever of 50 or more local disturbances lowered it, and r²SCAN+rVV10 relaxed it to zero stress. This case tried 5 of them, with their atoms relaxed again in VASP.", "check_against_measurements": "This case has no verdict of its own. r²SCAN+rVV10's medians, with zero-point energy, were compared with measurements by marks that were set beforehand. For He, Ne, H₂, O₂, Ar and N₂ in plain, melt-quenched amorphous SiO₂ they're 0.07 eV from silica glass's heats of solution on average, and five bind too strongly. That passes the mark of 0.1 eV, but is 64% of their mean size, so it shows little more than that they're small. SiO₂ of ordinary density that was built by bond switching does the same.", "known_errors": "These are in r²SCAN+rVV10, with percentages of the values' mean size. A case's cells scatter by 0.12 eV (33%) on average, as a standard deviation, so a median of five is itself rough. In cells of 22 films, nearly all of light elements, eight k-points, relaxing at the final settings, or single points in a second code (our DFT code) each moved the value by at most 0.006 eV (under 2%) on average, as did eight copies of the cell with one molecule, in the learned potential. A harder search from another seed found a site more than 0.05 eV lower in 1 of 30 cells, by 0.38 eV (57% of that one).", "film_alone": {"atoms_in_a_cell": {"Si": 36, "F": 8, "O": 68}, "density_g_per_cm3": 2.19, "median_gap_at_Γ_eV": {"r²SCAN+rVV10": 6.45, "rev-vdW-DF2": 5.65, "PBE0-D3(BJ)": 8.45, "r²SCAN": 6.57}}, "definitions": "A cell's energy of solution is that of moving one molecule or atom from the vacuum to the lowest site found in that cell, and is negative where it binds. The gas has to stay whole, with no new covalent bond, though it may bind to a metal's ion, and H₂O, NH₃, HF and H₂ to any cation. The potential relaxed it from dozens of starts in each cell, and r²SCAN+rVV10 from the lowest few of those. A real film also has rare sites that cells so small lack, which could hold the first of a gas more tightly. The gas's vibrations are harmonic, with the film held. One whose force constant is negative or under 0.05 eV/Å² is listed as soft, and is raised to that wherever it's used. The film's strain energy is that of its atoms as they stand, with the gas taken away, minus the relaxed film's. Two of the film's atoms count as bonded up to 0.33 Å beyond their covalent radii's sum, but not a metal to a metal, Si or Ge, nor two cations that only share an edge. A bond is listed as broken or made only if their distance also changes by more than 0.5 Å.", "cells_with_a_value": 5, "median_energy_of_solution_eV": {"r²SCAN+rVV10": -0.28, "rev-vdW-DF2": -0.27, "PBE0-D3(BJ)": -0.28, "r²SCAN": -0.06}, "methods_with_dispersion_agree": {"on_the_sign": true, "spread_eV": 0.01, "as_a_percent_of_r²SCAN+rVV10's": 4}, "r²SCAN+rVV10's_median_with_the_gas's_zero-point_energy_eV": -0.27, "by_cell": {"cell 1": {"energy_above_the_free_gas_eV": {"r²SCAN+rVV10": -0.32, "rev-vdW-DF2": -0.28, "PBE0-D3(BJ)": -0.28, "r²SCAN": -0.06}, "r²SCAN+rVV10": {"zero-point_energy_above_the_free_gas's_eV": 0.01, "gas's_wavenumbers_per_cm": [30, 60, 70], "nearest_contacts_Å": "Kr···F 3.13, Kr···O 3.37, Kr···O 3.37, Kr···O 3.39, Kr···O 3.41, Kr···O 3.53", "gas's_Bader_charge": 0.02, "from_its_centre_to_the_untouched_film's_nearest_atom_Å": 3.07, "film's_largest_move_Å": "O 0.10", "film's_strain_energy_eV": 0.01, "film's_bonds_changed": "none", "film's_atoms_within_4_Å_of_that_centre": "F -0.83 2.59 -1.54; O 2.51 1.22 -1.89; O -1.78 -2.15 1.90; O -3.14 0.04 1.27; O -1.31 -2.96 -1.09; O 3.35 -0.93 -0.62; O 2.49 -2.09 1.57; O 3.27 1.37 0.69; F -0.39 0.28 -3.60; O 1.78 -0.15 3.18; Si 3.53 0.67 -0.75; O 1.67 2.36 2.59; O 0.04 -3.79 1.04; Si -2.94 -1.14 2.37; Si 1.94 -1.74 3.02"}}, "cell 2": {"energy_above_the_free_gas_eV": {"r²SCAN+rVV10": -0.28, "rev-vdW-DF2": -0.24, "PBE0-D3(BJ)": -0.23, "r²SCAN": -0.02}, "r²SCAN+rVV10": {"zero-point_energy_above_the_free_gas's_eV": 0.01, "gas's_wavenumbers_per_cm": [20, 50, 70], "nearest_contacts_Å": "Kr···F 3.12, Kr···O 3.26, Kr···O 3.30, Kr···O 3.46, Kr···O 3.46, Kr···O 3.57", "gas's_Bader_charge": 0.02, "from_its_centre_to_the_untouched_film's_nearest_atom_Å": 2.99, "film's_largest_move_Å": "F 0.14", "film's_strain_energy_eV": 0.02, "film's_bonds_changed": "none", "film's_atoms_within_4_Å_of_that_centre": "F 1.53 -2.30 1.47; O -0.25 3.20 0.60; O -0.95 -2.41 -2.05; O -2.23 -0.21 -2.64; O -2.05 1.89 2.05; O 3.24 1.48 0.25; O 1.66 2.97 -1.24; O -1.91 -3.07 0.34; F -0.45 -1.65 3.20; Si -1.81 3.08 1.01; O 2.14 1.69 2.66; Si 3.06 -1.98 1.24; Si -1.11 -3.57 -0.97; O -2.67 2.77 -0.32; Si -1.51 -1.51 -3.24; O 3.34 -1.95 -0.35; Si 0.35 3.79 -0.80; O 3.36 -0.56 1.93; Si 3.38 1.05 1.82"}}, "cell 3": {"energy_above_the_free_gas_eV": {"r²SCAN+rVV10": -0.28, "rev-vdW-DF2": -0.25, "PBE0-D3(BJ)": -0.26, "r²SCAN": -0.04}, "r²SCAN+rVV10": {"zero-point_energy_above_the_free_gas's_eV": 0.01, "gas's_wavenumbers_per_cm": [40, 50, 60], "nearest_contacts_Å": "Kr···O 3.27, Kr···O 3.30, Kr···F 3.38, Kr···O 3.41, Kr···O 3.48, Kr···F 3.50", "gas's_Bader_charge": 0.02, "from_its_centre_to_the_untouched_film's_nearest_atom_Å": 3.19, "film's_largest_move_Å": "O 0.08", "film's_strain_energy_eV": 0.01, "film's_bonds_changed": "none", "film's_atoms_within_4_Å_of_that_centre": "O 1.92 2.41 1.09; O -2.27 -1.66 1.73; F -1.54 2.37 -1.86; O 2.00 -2.19 -1.67; O 0.07 -1.35 -3.20; F -0.07 -3.00 1.81; O -0.49 3.43 1.00; O -3.42 0.72 -1.24; O 3.59 1.30 -0.70; Si -2.66 1.43 -2.47; O -2.01 0.30 -3.40"}}, "cell 4": {"energy_above_the_free_gas_eV": {"r²SCAN+rVV10": -0.31, "rev-vdW-DF2": -0.28, "PBE0-D3(BJ)": -0.29, "r²SCAN": -0.08}, "r²SCAN+rVV10": {"zero-point_energy_above_the_free_gas's_eV": 0.01, "gas's_wavenumbers_per_cm": [30, 40, 50], "nearest_contacts_Å": "Kr···F 3.32, Kr···O 3.40, Kr···F 3.47, Kr···F 3.48, Kr···O 3.51, Kr···O 3.56", "gas's_Bader_charge": 0.02, "from_its_centre_to_the_untouched_film's_nearest_atom_Å": 3.3, "film's_largest_move_Å": "F 0.03", "film's_strain_energy_eV": 0.0, "film's_bonds_changed": "none", "film's_atoms_within_4_Å_of_that_centre": "F 2.80 1.66 -0.65; O -3.27 0.64 0.68; F 0.55 -3.39 0.47; F 0.12 -0.74 -3.40; O 1.65 1.36 2.78; O 0.95 -2.77 -2.01; O -0.22 3.08 2.00; O -2.89 -1.57 2.04; Si 0.31 2.15 3.22; O -3.04 1.77 -1.69; Si 0.25 -3.83 -1.02; Si -3.42 2.02 -0.15; O -0.94 1.20 3.67; O -0.67 -1.68 3.55; O -2.43 3.14 0.45"}}, "cell 5": {"energy_above_the_free_gas_eV": {"r²SCAN+rVV10": -0.27, "rev-vdW-DF2": -0.27, "PBE0-D3(BJ)": -0.3, "r²SCAN": -0.09}, "r²SCAN+rVV10": {"zero-point_energy_above_the_free_gas's_eV": 0.0, "gas's_wavenumbers_per_cm": ["soft", 20, 40], "nearest_contacts_Å": "Kr···F 3.39, Kr···F 3.45, Kr···O 3.64, Kr···O 3.80, Kr···O 3.85, Kr···F 3.98", "gas's_Bader_charge": 0.01, "from_its_centre_to_the_untouched_film's_nearest_atom_Å": 3.35, "film's_largest_move_Å": "O 0.12", "film's_strain_energy_eV": 0.01, "film's_bonds_changed": "none", "film's_atoms_within_4_Å_of_that_centre": "F -0.86 -0.10 -3.27; F 2.49 -0.33 2.37; O -0.50 2.92 2.13; O 3.15 -1.99 -0.75; O 1.02 -3.49 -1.26; F 3.28 2.21 -0.40"}}}, "run_times": ["r²SCAN+rVV10 relaxation and vibrations of the free gas, in VASP (1 atoms): 47 s on 16 vCPUs (AMD EPYC).", "single points in r²SCAN+rVV10, then rev-vdW-DF2, then r²SCAN, then PBE0-D3(BJ), in VASP, 16 runs (1 to 113 atoms): 177 to 2,675 s each on 16 vCPUs (AMD EPYC, Intel Xeon).", "r²SCAN+rVV10 relaxation of the film alone, in VASP, 10 runs (112 atoms): 262 to 3,650 s each on 16 vCPUs (AMD EPYC).", "the search for sites and paths with the learned potential PET-MAD-S 1.6, 5 runs (113 atoms): 1,279 to 4,775 s each on 16 vCPUs (AMD EPYC).", "r²SCAN+rVV10 relaxation of the gas at a site, in VASP, 15 runs (113 atoms): 150 to 769 s each on 16 vCPUs (AMD EPYC, Intel Xeon).", "r²SCAN+rVV10 search for the saddle at a top, in VASP, 15 runs (113 atoms): 345 to 802 s each on 16 vCPUs (AMD EPYC, Intel Xeon).", "r²SCAN+rVV10 relaxations from both sides of the highest top, in VASP, 5 runs (113 atoms): 1,063 to 2,290 s each on 16 vCPUs (AMD EPYC, Intel Xeon).", "single points in r²SCAN+rVV10, in VASP, 10 runs (112 atoms): 230 to 453 s each on 16 vCPUs (AMD EPYC, Intel Xeon).", "r²SCAN+rVV10 vibrations of the gas in the held film, in VASP, 10 runs (113 atoms): 395 to 911 s each on 16 vCPUs (AMD EPYC, Intel Xeon)."]}